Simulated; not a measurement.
{"formula": "Ba2InO3Br", "space_group": "P4/nmm", "property": "dielectric response", "method": {"name": "r²SCAN perturbation theory, at 0 K", "program": "dft", "known_error": "In our tests against measurements, in r²SCAN, electronic permittivities of main-group and closed-shell compounds were typically 4% too high (65 crystals), and static ones under 20 were 4% off (85, mostly measured at room temperature)."}, "notes": ["The indices and the reflectance, at normal incidence, hold well below the gap and above the vibrations, and the polarisability is by Clausius and Mossotti's relation. A single permittivity is a mean over directions, and the single index and the reflectance follow from the mean electronic permittivity. The principal indices are listed lowest first, and the birefringence is their spread.", "Tensors have x along a and y in the plane of a and b, and a Born tensor is that of the atom at its site's listed position, with a row for each direction of the field. An element's sites are numbered in the structure's order.", "The listed frequencies are harmonic, at Γ and transverse, with each degenerate set given once. Stability away from Γ wasn't calculated.", "The remaining notes are on the crystal's structure and ground state.", "The gap in r²SCAN is typically 20 to 30% too narrow, by our tests."], "values": {"static_permittivity": 19.7, "electronic_permittivity": 3.97, "ionic_permittivity": 15.7, "refractive_index": 1.99, "principal_refractive_indices": [1.987, 1.997, 1.997], "birefringence": 0.01, "reflectance_below_the_gap": 0.11, "electronic_polarisability_Å3_per_formula_unit": 16.8, "static_permittivity_tensor": [[23.0, 0, 0], [0, 23.0, 0], [0, 0, 12.9]], "electronic_permittivity_tensor": [[3.99, 0, 0], [0, 3.99, 0], [0, 0, 3.95]], "born_charges_e": [{"site": "Ba1", "mean": 2.6, "tensor": [[2.44, 0, 0], [0, 2.44, 0], [0, 0, 2.91]]}, {"site": "Ba2", "mean": 2.62, "tensor": [[2.59, 0, 0], [0, 2.59, 0], [0, 0, 2.66]]}, {"site": "In", "mean": 3.24, "tensor": [[3.53, 0, 0], [0, 3.53, 0], [0, 0, 2.66]]}, {"site": "O1", "mean": -2.34, "tensor": [[-2.06, 0, 0], [0, -2.06, 0], [0, 0, -2.89]]}, {"site": "O2", "mean": -2.39, "tensor": [[-2.26, 0, 0], [0, -2.98, 0], [0, 0, -1.94]]}, {"site": "Br", "mean": -1.33, "tensor": [[-1.27, 0, 0], [0, -1.27, 0], [0, 0, -1.46]]}], "infrared_active_frequencies_cm-1": [57, 71, 95, 126, 130, 153, 156, 247, 325, 512, 577], "permittivity_that_each_adds": [4.12, 1.61, 3.39, 2.21, 0.45, 0.38, 0.13, 2.25, 0.66, 0.34, 0.15], "other_optical_frequencies_cm-1": [38, 64, 68, 105, 117, 133, 134, 153, 175, 210, 211, 247, 390, 512, 554], "highest_polar_longitudinal_frequency_cm-1": 619}, "structure": {"origin_choice": 2, "cell": {"a": 4.26, "c": 15.612}, "sites": [["Ba", "2c", 0.25, 0.25, 0.0912], ["Ba", "2c", 0.25, 0.25, 0.3374], ["In", "2c", 0.25, 0.25, 0.7947], ["O", "2c", 0.25, 0.25, 0.9284], ["O", "4f", 0.75, 0.25, 0.2277], ["Br", "2c", 0.25, 0.25, 0.5779]], "relaxed_in": "r²SCAN", "starting_structure": "a calculated one from the Materials Project"}, "ground_state": {"method": "r²SCAN", "program": "dft", "energy_above_hull_meV_per_atom": 0, "magnetic_order": "none"}, "notes_on_the_results": {"notes": ["Of the 15.7 that the ions add to the mean permittivity, 4.12 comes from the vibration at 57 cm⁻¹ (kinetic energy 79% Ba and 19% Br), 3.39 from that at 95 cm⁻¹ (41% O, 25% In and 25% Br) and 2.25 from that at 247 cm⁻¹ (88% O and 11% In). The polar vibrations' mean frequency, weighted by what each adds and taken over inverse squares, is 84 cm⁻¹.", "The lowest optical vibration's kinetic energy is 54% Ba, 23% In and 16% Br, and the highest one's 95% O.", "The structure's symmetry forbids piezoelectricity."]}, "run_times": {"this_property": ["r²SCAN DFPT Γ-point phonons, permittivity and Born charges with their ground state (14 atoms, 50 k-points, further k-points of its own for the field's response): 28 s on 16 vCPUs (AMD EPYC)."]}}